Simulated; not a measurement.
{"property": "capture of carriers at a defect's level", "host": "4H-SiC", "formula": "SiC", "space_group": "P6_3mc", "defect": "Cr on a site of Si", "symbol": "Cr_Si", "level": "(-1/-2)", "lies_on": "the quasi-cubic site of Si", "series": ["Capture at the levels of Cr_Si in 4H-SiC", "Capture at the (-1/-2) level of Cr_Si in 4H-SiC, alone and with a neighbouring defect", "Capture at the (-1/-2) level of defects on a site of Si in 4H-SiC", "Capture at the (-1/-2) level of Cr on a group-IV site, in several hosts"], "method": "Every value is calculated by DFT, and not measured, in our plane-wave PAW DFT code. Each is under its method's name: the screened hybrid HSE06; DD-r²SCAN, which is r²SCAN with a share of 1/ε∞ = 0.151 of unscreened exact exchange; the middle-range hybrid HISS; or plain r²SCAN, whose gap is too narrow. The cell has 160 sites, on r²SCAN's lattice, with a shifted 2×2×2 k-mesh and smooth cutoffs centred on 390 eV (HSE06 and HISS) and 480 eV (DD-r²SCAN and r²SCAN). Each charge's start came from a search of many sites, shapes and spins in r²SCAN and HSE06. HSE06 relaxed those starts. To find two states that a downhill path joins, one charge's structure is then given the other charge and relaxed. Each method relaxed both states at those spins, and followed each along the line through the minima, with closed shells kept unpolarised. Lower electronic states were searched for at both minima's structures, and not at the other points. The points take a looser SCF tolerance than the default, which moved a test's energy by under 0.2 meV. Where the carrier leaves its orbital on the defect, the difference of the two curves is extended as a straight line. Levels have Kumagai and Oba's correction (Phys. Rev. B 89, 195205), and count from that method's own band edges. The ions beyond the cell are added, as a second vibration that a point charge displaces, to the relaxation energies, Huang–Rhys factors, light, barriers and cross-sections. Cross-sections follow Alkauskas, Yan and Van de Walle (Phys. Rev. B 90, 075202), on each method's anharmonic curves. All take HSE06's electron–phonon coupling with the bands within 26 meV of the edge, uncorrected for the cell's charge, and a point charge's Sommerfeld factor at HSE06's harmonic mean mass. That analysis is by our own code. There is no spin–orbit coupling, dispersion term, vibrational entropy or narrowing of the gap by vibrations.", "lab_check": {"result": "This kind missed most of the marks that were set before it was compared with measurements. Only its levels passed. The figures are HSE06's, mostly for Si, Ge and GaN, and no gate oxide or silicon nitride was checked.", "levels": "Passed in HSE06 and DD-r²SCAN, and missed in the other two. 55 of 57 were found, and missed by 0.13 eV on average (10% of the gap), and by up to 0.67. DD-r²SCAN's missed by 0.13, HISS's by 0.18 and r²SCAN's by 0.28. Differences within a host missed by 0.14 eV, which is 90% of their mean size, though those over 0.2 eV had the right sign in 93% of pairs. The only three in oxides (Ga₂O₃ and ZnO) were all about 0.4 eV too shallow (34 to 71% of their depth). HSE06's gaps of GaN and AlN are 8% too narrow, and the other hybrids' 5 to 16% too wide. Oxides' gaps may be further off.", "relaxation_energies": "Missed. 20 were too large by 0.17 eV on average (53% of the measured mean), as an offset and not a factor, and the other hybrids' were larger still. In GaN about 0.07 eV of that comes from how the measured ones are defined. Changes within a host were good to 28%, and those over 0.1 eV had the right sign in 96% of pairs. Ten phonon energies were 37% too low, largely as they leave out the ions beyond the cell.", "light": "Missed. All 16 energies were too low, by 0.45 eV on average (17%; DD-r²SCAN's missed by 12% and HISS's by 11%) and by up to 1.3 in ZnO, though changes over 0.2 eV within a host all had the right sign. Ten widths in GaN were within 11% on average, but their order was unreliable.", "cross_sections": "Missed badly. 30 of 44 got a value. The 16 that release under three times their relaxation energy were off by a median factor of 10, and by up to 10⁵. The other 14 were off by a median factor of about 6,000, and by up to 10¹⁰ or more, nearly all too low, as were all 7 at attractive centres.", "barriers": "Missed. The cross-sections' own had a value for only 11, which missed by 0.02 eV on average, or as much as their size. Of the 16 classical barriers on the curves, 8 were under 0.1 eV, and the rest were 0.12 to 2.3 eV. So a high barrier or a small cross-section here doesn't show that the real capture is slow."}, "known_error": "A random sample, of 69 levels of 25 defects, was repeated in HSE06 in a cell about twice as large, at one k-point. In gaps over 2 eV the levels moved by 0.3% of the gap on average, the relaxation energies by 1.5% of their mean and the barriers by 5% of theirs. In narrower gaps those were 1.3%, 7% and 27%, the last mostly in a few cases. Cross-sections typically moved under twofold, but at worst by over 10⁵ (in Ge). By the later, fuller set of those repeats, about one in nine distances between the minima, and one in seven Huang–Rhys factors, moved by 10% or more. Searching 26 crossings in all coordinates changed their barriers by about 20% of their mean, and lowered 5 by over 0.1 eV. In a small cell, VASP's HSE06 repeated 172 sums of the two relaxation energies to 0.3% of their mean in the wider gaps, and to 0.5% in the narrower. In one more it ended in another electronic state, and was 55% higher. A barrier that rests on an extended curve is rough. Searching 47 defects again, with three times the random moves, found a state that was over 0.1 eV lower at 5 of their 154 stable charges (3%), all in oxides.", "definitions": "Q is the mass-weighted distance along the straight line from the higher charge's minimum (x = 0) to the lower's (x = 1). A charge's relaxation energy is its energy at the other's structure above its own minimum. Its phonon energy is from the cell's curvature along Q about that minimum, and its Huang–Rhys factor counts the phonons in its relaxation. A barrier on the curves is the least classical energy at which the two states meet, with the carrier at its band's edge. Tunnelling or a crossing off the line can make a real activation energy far lower, and a repulsive centre's field adds to it. Marcus's is (released − λ)²/4λ, for the mean relaxation energy λ, where the two are within twofold. A capture is inverted if it releases more than the final charge's relaxation energy. Light's energies are vertical ones, between the level and that band's edge. They're given where they lie in the gap and both charges keep the carrier on the defect, and don't show that it glows. A width is at half height, for a Gaussian. It takes one vibration along the line for all those in the cell, and so is narrower than they would give wherever soft and stiff ones both take part. A cross-section is for direct capture by many phonons alone, into one final structure, and is the coefficient over √(3kT/m), with the density-of-states mass. It leaves out capture through excited or hydrogen-like states, other vibrations, Auger capture and light, so a real one can be far larger. The carrier is taken to be in its band, though many oxides trap holes by themselves. A host's atom between the sites, with an empty site beside it, has sometimes just swung aside by about 1 Å, with its bonds whole. A small v is a vacancy.", "notes_with_values_in_HSE06_unless_they_name_another_method": ["Some of these results are doubtful; see the notes after them."], "band_gap_eV": {"HSE06": 3.14, "DD-r²SCAN": 3.5, "HISS": 3.68, "r²SCAN": 2.61}, "level_above_valence_band_eV": {"HSE06": 3.01, "DD-r²SCAN": 3.2, "HISS": 3.22, "r²SCAN": 2.75}, "distance_between_the_minima_u½Å": {"HSE06": 0.64, "DD-r²SCAN": 0.67, "HISS": 0.7, "r²SCAN": 0.59}, "longest_move_of_an_atom_Å": {"HSE06": 0.08, "DD-r²SCAN": 0.09, "HISS": 0.1, "r²SCAN": 0.07}, "part_of_each_relaxation_energy_from_ions_beyond_the_cell_eV": 0.09, "states": [{"charge": -1, "net_spin_μB": 3, "structure_in_HSE06": "One Cr lies on a 4-fold site of Si, with 4 C at 2.00 to 2.02 Å.", "relaxation_energy_eV": {"HSE06": 0.34, "DD-r²SCAN": 0.35, "HISS": 0.41, "r²SCAN": 0.28}, "phonon_energy_meV": {"HSE06": 72, "DD-r²SCAN": 70, "HISS": 75, "r²SCAN": 69}, "Huang_Rhys_factor": {"HSE06": 4.2, "DD-r²SCAN": 4.4, "HISS": 5.0, "r²SCAN": 3.5}}, {"charge": -2, "net_spin_μB": 4, "structure_in_HSE06": "One Cr lies on a 4-fold site of Si, with 4 C at 2.04 to 2.07 Å.", "relaxation_energy_eV": {"HSE06": 0.33, "DD-r²SCAN": 0.34, "HISS": 0.4, "r²SCAN": 0.27}, "phonon_energy_meV": {"HSE06": 70, "DD-r²SCAN": 68, "HISS": 73, "r²SCAN": 66}, "Huang_Rhys_factor": {"HSE06": 4.2, "DD-r²SCAN": 4.4, "HISS": 5.0, "r²SCAN": 3.4}}], "electron_capture": {"reaction": "Cr_Si(-1) + e⁻ → Cr_Si(-2)", "centre": "repulsive", "energy_released_eV": {"HSE06": 0.13, "DD-r²SCAN": 0.3, "HISS": 0.46, "r²SCAN": -0.14}, "barrier_on_the_curves_eV": {"HSE06": 0.03, "DD-r²SCAN": 0.0, "HISS": 0.0}, "Marcus's_barrier_eV": {"HSE06": 0.03, "DD-r²SCAN": 0.0, "HISS": 0.0, "r²SCAN": 0.16}, "emitted_light_eV": {"HISS": 0.06}, "absorbed_light_that_frees_the_carrier_eV": {"HSE06": 0.47, "DD-r²SCAN": 0.65, "HISS": 0.86, "r²SCAN": 0.14}, "direct_multiphonon_cross_section_at_300_K_cm²": {"HSE06": 8.1e-18, "DD-r²SCAN": 2.5e-17, "HISS": 2.6e-17}, "its_range_among_the_hybrids_in_decades": 0.5, "in_HSE06": {"coupling_eV_per_u½Å": 0.048, "coupling_taken_at": "Cr_Si(-2)", "Sommerfeld_factor_at_300_K": 0.014, "coefficient_at_300_K_cm³_per_s": 1.6e-10, "cross_section_cm²": {"150 K": 2.4e-18, "450 K": 1.3e-17}, "its_activation_energy_near_300_K_eV": 0.04}}, "hole_capture": {"reaction": "Cr_Si(-2) + h⁺ → Cr_Si(-1)", "centre": "attractive", "energy_released_eV": {"HSE06": 3.01, "DD-r²SCAN": 3.2, "HISS": 3.22, "r²SCAN": 2.75}, "barrier_rests_on_an_extended_curve_in": "HSE06, DD-r²SCAN, HISS and r²SCAN", "barrier_on_the_curves_eV": {"HSE06": "over 2.5", "DD-r²SCAN": "over 2.5", "HISS": "over 2.5", "r²SCAN": "over 2.5"}, "Marcus's_barrier_eV": {"HSE06": "over 2.5", "DD-r²SCAN": "over 2.5", "HISS": "over 2.5", "r²SCAN": "over 2.5"}, "emitted_light_eV": {"HSE06": 2.67, "DD-r²SCAN": 2.85, "HISS": 2.82, "r²SCAN": 2.47}, "its_width_at_0_K_eV": {"HSE06": 0.4, "DD-r²SCAN": 0.39, "HISS": 0.43, "r²SCAN": 0.36}, "absorbed_light_that_frees_the_carrier_eV": {"HISS": 3.63}, "doubts_on_the_cross_section": "In HSE06 the capture releases over three times its relaxation energy, where one vibration gives far too little, and other routes usually take over. An attractive centre often captures much faster through its hydrogen-like states.", "direct_multiphonon_cross_section_at_300_K_cm²": {"HSE06": "under 1e-24", "DD-r²SCAN": "under 1e-24", "HISS": "under 1e-24", "r²SCAN": "under 1e-24"}, "in_HSE06": {"coupling_eV_per_u½Å": 0.0069, "coupling_taken_at": "Cr_Si(-1)", "Sommerfeld_factor_at_300_K": 27.0}}, "agreement_between_methods": {"the_level_lies": {"in the gap's upper half": "HSE06, DD-r²SCAN and HISS", "outside the gap": "r²SCAN"}, "the_lower_barrier_on_the_curves_is": {"the electron's": "HSE06, DD-r²SCAN, HISS and r²SCAN"}, "the_electron's_capture_is": {"not inverted": "HSE06, DD-r²SCAN and r²SCAN", "inverted": "HISS"}, "the_hole's_capture_is": {"inverted": "HSE06, DD-r²SCAN, HISS and r²SCAN"}, "range_of_λ_among_the_hybrids_as_percent_of_its_mean": 19}, "atoms_in_HSE06": {"orbital_that_takes_the_carrier": "By Löwdin's projections at x = 0.5 and one k-point, which can make like atoms differ, it has 50% on Cr1 (mostly d), 12% on C1 (mostly p) and 6% on C2 (mostly p), and 3% on the half of the atoms that is furthest from the defect.", "bonds_and_near_distances_that_change_most_Å_from_-1_to_-2": ["C1–Cr1 1.999 → 2.073", "C2–Cr1 2.011 → 2.074", "C4–Cr1 2.018 → 2.073", "C2–Si1 1.849 → 1.810", "C1–Si2 1.848 → 1.810", "Si3–C1 1.841 → 1.809"], "columns": "atom | place at x = 0, in Å from the defect's middle | move to x = 1, in Å | moments at x = 0 and 1, in μB | Bader charges likewise", "nearest_atoms": ["Cr1 | 0.00 0.00 0.00 | 0.00 -0.02 0.03 | 2.67 3.21 | 1.39 1.21", "C1 | -0.01 -1.91 -0.60 | 0.00 -0.08 -0.02 | 0.00 0.04 | -2.62 -2.78", "C2 | -1.69 0.91 -0.60 | -0.02 0.04 -0.02 | 0.01 0.04 | -2.68 -2.78", "C3 | -0.01 -0.02 2.02 | 0.00 -0.01 0.06 | 0.00 0.03 | -2.63 -2.73", "C4 | 1.69 0.93 -0.60 | 0.01 0.03 -0.02 | 0.02 0.04 | -2.71 -2.78", "Si1 | -1.56 2.64 0.05 | 0.01 -0.01 -0.01 | 0.01 0.04 | 2.86 2.87", "Si2 | 1.53 -2.69 0.05 | -0.01 0.00 -0.01 | 0.02 0.04 | 2.86 2.87", "Si3 | -1.55 -2.69 0.05 | 0.01 0.00 -0.01 | 0.02 0.04 | 2.87 2.87"]}, "curves_in_HSE06": {"columns": "x | Q in u½Å | the cell's energy in eV above its own minimum, of Cr_Si(-1) | of Cr_Si(-2). Brackets mark a point that the curve leaves out, as one charge's electrons are changing their state there or before it, and a dash one that wasn't obtained.", "points": ["-3.11 | -2.00 | 2.599 | –", "-2.29 | -1.47 | 1.403 | –", "-1.51 | -0.97 | 0.604 | (1.424)", "-0.74 | -0.47 | 0.143 | 0.727", "0.00 | 0.00 | 0.000 | 0.242", "0.25 | 0.16 | 0.016 | 0.136", "0.50 | 0.32 | 0.064 | 0.061", "0.75 | 0.48 | 0.143 | 0.015", "1.00 | 0.64 | 0.253 | 0.000", "1.76 | 1.13 | (0.723) | 0.139", "2.58 | 1.66 | – | 0.597", "3.43 | 2.20 | – | 1.394", "4.33 | 2.79 | – | 2.591"]}, "host_crystal": {"primitive_cell_Å": ["3.0779 0.0000 0.0000", "-1.5390 2.6655 0.0000", "0.0000 0.0000 10.0772"], "supercell_matrix": [[0, 4, 0], [2, -1, -1], [-5, -2, 0]], "nearest_image_Å": 12.3, "means_over_directions_in_r²SCAN": {"optical_permittivity": 6.64, "static_permittivity": 10.0, "mean_longitudinal_optical_phonon_meV": 121}, "masses_of_one_band_and_valley_in_HSE06": {"electron": {"density_of_states": 0.35, "harmonic_mean": 0.34}, "hole": {"density_of_states": 1.6, "harmonic_mean": 0.68}}}, "notes_on_the_results": {"notes_with_values_in_HSE06_unless_they_name_another_method": ["In r²SCAN the level lies outside the gap, so one of the two charges would give up its carrier to a band."]}, "run_times": ["HSE06 relaxation and search for lower electronic states in our DFT code, 3 runs (160 atoms): 39 to 82 s each on one H200.", "HSE06 in our DFT code: both charges' relaxations, the points of both curves, and the searches for lower electronic states (160 atoms): 320 s on one H100.", "HSE06 relaxation of the perfect supercell, and band edges in the primitive cell, in our DFT code (160 atoms): 12 s on one H200.", "HSE06 electron–phonon couplings with the band edges in our DFT code (160 atoms): 151 s on one H200.", "DD-r²SCAN in our DFT code: both charges' relaxations, the points of both curves, and the searches for lower electronic states (160 atoms): 449 s on one H200.", "DD-r²SCAN relaxation of the perfect supercell, and band edges in the primitive cell, in our DFT code (160 atoms): 13 s on one H200.", "HISS in our DFT code: both charges' relaxations, the points of both curves, and the searches for lower electronic states (160 atoms): 349 s on one H200.", "HISS relaxation of the perfect supercell, and band edges in the primitive cell, in our DFT code (160 atoms): 33 s on one H200.", "r²SCAN in our DFT code: both charges' relaxations, the points of both curves, and the searches for lower electronic states (160 atoms): 1,053 s on 32 vCPUs (AMD EPYC).", "r²SCAN relaxation of the perfect supercell, and band edges in the primitive cell, in our DFT code (160 atoms): 26 s on 32 vCPUs (AMD EPYC)."]}